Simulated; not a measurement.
{"formula": "CrIr4CuGa2", "space_group": "P4/mmm", "property": "orbital make-up of the electronic states", "method": {"name": "r²SCAN, with Löwdin's projections of the states", "program": "our DFT code", "known_error": "In our tests on 61 crystals, our DFT code and VASP agreed within 0.05 eV on a centre and 1 point on a share nine times in ten, but another choice of orbitals often changes a share by 10 to 60% of itself, and typically moves a centre by 0.1 eV, or by 0.3 for an early metal's d and 0.7 for a metal's p."}, "notes": ["Our DFT code projects the states on free atoms' orbitals, made orthogonal by Löwdin's method, and our own script averages over energy, so counts and shares are approximate.", "A shell's centre is the mean energy of the middle 80% of its filled states, over all its element's atoms, and its marks are the means around their 10% and 90% points. Its count includes its share of the bonds, so a formally empty shell has one too.", "Energies are from the Fermi level, and states are counted down to −12 eV, or −17 for Cr 3d, Ga 4s and Ga 4p. A shell may have gaps between its marks, so its centre is a mean and needn't be a level. Weight in a distant band can pull a mark far out, and the centre too.", "Densities of states are of both spins, and are converged to about 5%, except beside narrow peaks and in dips. Those at the Fermi level are averaged over about 0.1 eV, so beside a steep edge they take in its tail.", "The rest of the states lies in shells that aren't named, such as most elements' outer s, or in no orbital, as between the atoms. Most metals' empty p shells aren't projected on, so their neighbours' counts and shares take in part of that weight.", "These states are calculated without spin–orbit coupling, which would split Ir 5d.", "The remaining notes are on the crystal's structure and ground state.", "r²SCAN puts the magnetic metals Cr, Fe and Co too low in energy beside many of their compounds, so one that has been made can seem unstable, most of all where that element is among its competing phases.", "r²SCAN can give a metal moments that are too large, or that the real one lacks, and can choose the wrong order."], "values": {"filled_shells": {"Cr 3d": {"electrons_per_atom": 4.9, "centre_eV": -2.5, "lower_mark_eV": -5.5, "upper_mark_eV": -0.8}, "Ir 5d": {"electrons_per_atom": 8.1, "centre_eV": -3.22, "lower_mark_eV": -5.7, "upper_mark_eV": -1.0}, "Cu 3d": {"electrons_per_atom": 9.7, "centre_eV": -2.55, "lower_mark_eV": -4.4, "upper_mark_eV": -0.9}, "Ga 4s": {"electrons_per_atom": 1.2, "centre_eV": -7.9, "lower_mark_eV": -10.0, "upper_mark_eV": -2.2}, "Ga 4p": {"electrons_per_atom": 2.4, "centre_eV": -4.71, "lower_mark_eV": -7.4, "upper_mark_eV": -1.5}}, "states_at_the_fermi_level_per_eV_per_atom": 0.3, "mean_states_per_eV_per_atom_in_ranges_from_the_fermi_level": {"−1.5 to 0 eV": 0.81, "−0.3 to 0 eV": 0.43, "0 to 0.3 eV": 0.22, "0 to 1.5 eV": 0.48}, "shares_at_the_fermi_level_percent": {"Ir 5d": 55, "Cr 3d": 18, "Cu 3d": 12, "Ga 4p": 6, "Ga 4s": 1, "the rest": 7}, "states_at_the_fermi_level_per_eV_per_atom_of_its_element": {"Cr 3d": 0.44, "Ir 5d": 0.33, "Cu 3d": 0.3, "Ga 4s": 0.016, "Ga 4p": 0.068}}, "structure": {"cell": {"a": 4.234, "c": 6.02}, "sites": [["Cr", "1a", 0, 0, 0], ["Ir", "4i", 0, 0.5, 0.2489], ["Cu", "1d", 0.5, 0.5, 0.5], ["Ga", "1b", 0, 0, 0.5], ["Ga", "1c", 0.5, 0.5, 0]], "relaxed_in": "r²SCAN", "starting_structure": "a calculated one from the Open Quantum Materials Database"}, "ground_state": {"method": "r²SCAN", "program": "our DFT code", "energy_above_hull_meV_per_atom": 16, "magnetic_order": "antiferromagnetic"}, "notes_on_the_results": {"notes": ["Within 1.5 eV of the Fermi level the density of states, per eV and atom and averaged over about 0.1 eV, is highest (1.25) at −0.95 eV. Within 1.5 eV of the Fermi level it is lowest (0.21) at +0.20 eV."]}, "run_times": {"this_property": ["Our DFT code, r²SCAN single point with density of states (16 atoms, 225 k-points, 1,600-point k-mesh for the density of states, spin-polarised): 96 s on 16 vCPUs (Intel Xeon)."]}}